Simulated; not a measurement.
{"formula": "Ca2LaAgF8", "space_group": "I4/mmm", "property": "band gap", "method": {"name": "HSE06, without phonons or spin–orbit coupling, but for the values that name the coupling", "program": "dft", "known_error": "In our tests on ten ionic halides to which it gave 4 to 6 eV, HSE06 was 1.1 to 2.6 eV narrower than the measured band gap."}, "notes": ["The change that spin–orbit coupling makes to the gap is from HSE06 made self-consistent with it.", "Coordinates of k are in the reciprocal axes of the conventional cell."], "structure": {"cell": {"a": 5.569, "c": 11.314}, "sites": [["Ag", "2a", 0, 0, 0], ["Ca", "4d", 0, 0.5, 0.25], ["La", "2b", 0, 0, 0.5], ["F", "16m", 0.2421, 0.2421, 0.3681]], "relaxed_in": "r²SCAN", "starting_structure": "a calculated one, made by putting other elements into a structure from the Materials Project or the Crystallography Open Database and relaxing it with the learned potential PET-OMat"}, "values": {"band_gap_eV": 5.55, "gap_type": "indirect", "valence_top_at": "zone-boundary point k = (0.5, 0, 0.5)", "conduction_bottom_at": "Γ", "least_direct_gap_eV": 5.68, "least_direct_gap_at": "Γ", "band_gap_with_spin_orbit_eV": 5.43, "least_direct_gap_with_spin_orbit_eV": 5.48}, "ground_state": {"method": "r²SCAN", "program": "dft", "energy_above_hull_meV_per_atom": 38, "band_gap_eV": 4.0, "magnetic_order": "none"}, "run_times": {"this_property": ["HSE06 single point with band energies (12 atoms, 32 k-points, bands at 3 k-points): 13 s on 16 vCPUs (AMD EPYC).", "r²SCAN+SOC single point with band energies (12 atoms, 32 k-points, with a search for the band edges over many further k-points): 11 s on 16 vCPUs (AMD EPYC).", "HSE06+SOC single point with band energies (12 atoms, 32 k-points, bands at 1 k-point): 95 s on 16 vCPUs (AMD EPYC).", "Together these used 32 vCPU-minutes."]}}